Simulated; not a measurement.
{"formula": "MgZnSe2", "space_group": "P-4m2", "property": "a dopant's or impurity's charge states, levels and formation energy", "of": {"defect": "Bi on Mg's site"}, "series": ["Guests on Mg's site in MgZnSe2 (P-4m2)", "Bi on Mg's site in different crystals"], "results": {"r²SCAN+rVV10": {"method": {"name": "r²SCAN+rVV10 supercell at one k-point, searched from several starting structures in PBEsol, corrected for its size, and set against HSE06's band edges, with the energies of the states that are stable or nearly so from a larger supercell of 96 atoms", "program": "VASP 6.6.1 for the supercells and the alignment of the band edges, and our DFT code for the host's permittivities, gap in HSE06 and competing phases, with our own scripts for the search, the relaxations and the size correction", "known_error": "As it's run here, against 16 measured levels of s and p elements on a site (12 in Si or Ge), this method was 0.09 eV off on average, or 7% of the gap (34% at worst), where guessing mid-gap is 31% off. That passed our mark. It gave no value for 2 more. The tests of the method as it's run here weren't blind: the calculation, and our rules for which values count, were refined after results on those cases had been seen, though nothing was fitted to them. Formation energies were checked only for 8 interstitial 3d metals in Si, and were 0.43 eV (16%) from measured ones on average, and mostly too low.", "formation_energies": "They are VASP's, all lowered by 0.02 eV, which is our DFT code's difference from it on single points at a charge of +1, each with its own elements. That is because VASP's PAW files here are lighter."}, "values": {"host_band_gap_in_HSE06_eV": 2.94, "stable_charges": [1, 0], "further_charges_may_be_stable": true, "transition_levels": [{"charges": "+1/0", "rests_on": "the carrier's orbital in the distorted cell without it, which avoids self-interaction", "above_valence_band_eV": 2.06, "below_conduction_band_eV": 0.88, "kind": "electron localised at the defect"}], "formation_energy_with_fermi_level_at_valence_band_top_eV": {"+1": -0.47, "0": 1.59, "-1": 4.7}, "formation_energy_with_fermi_level_in_mid_gap_eV": 1.0, "growth_for_these_energies": {"favours_the_defect": "most", "chemical_potentials_from_elements_at_0_K_eV": {"Bi": 0.0, "Mg": -2.22}, "in_equilibrium_with": ["the phases into which the crystal would decompose, in its place", "elemental Bi", "solid Bi₂Se₃ from the Materials Project", "solid MgSe from the Materials Project"]}, "unpaired_electrons": {"+1": 0, "0": 1}, "capture_of_a_carrier": {"charge_before": 0, "captures": "hole", "zero_phonon_line_eV": 2.07, "relaxation_energy_eV": 0.76, "mean_phonon_energy_meV": 15, "huang_rhys_factor": 51.2, "classical_barrier_to_nonradiative_capture_eV": 0.56, "emission_peak_if_radiative_eV": 1.31, "emission_width_at_300_K_eV": 0.47}}, "bader_charges": {"method": "Bader's partition of r²SCAN+rVV10's density in our DFT code, on VASP's structures and spins, in units of e. They are usually much smaller than formal charges.", "by_the_cell's_charge": {"+2": {"guest": 1.11, "atom_that_it_replaces": 1.65, "nearest_neighbours": [{"element": "Se", "count": 4, "mean_charge": -0.85, "in_the_perfect_crystal": -1.25}]}, "+1": {"guest": 1.11, "atom_that_it_replaces": 1.65, "nearest_neighbours": [{"element": "Se", "count": 4, "mean_charge": -0.98, "in_the_perfect_crystal": -1.25}]}}}, "second_code": {"method": "Our DFT code repeated the stable states in r²SCAN+rVV10 as single points on VASP's structures and spins, with its own PAW files and its own energies of the elements. It then searched each for a lower electronic state, with the spin free and the atoms held. The structures, the band edges, any change in a larger supercell and any hydrogen-like estimate are taken from the first calculation, so those aren't checked. For a localised carrier only the closed shell at its structure was repeated, since its energy is taken from that.", "levels_above_valence_band": {"(+1/0)": {"VASP_eV": 2.06, "dft_eV": 2.07, "difference_as_percent_of_the_gap": 0.1}}, "formation_energy_from_the_elements_in_mid_gap": {"VASP_eV": 3.23, "dft_eV": 3.22, "difference_as_percent": -0.5}, "search_by_charge": {"+2": "It found no state more than 0.05 eV lower.", "+1": "It found no state more than 0.05 eV lower."}}}, "HSE06": {"method": {"name": "HSE06 supercell at one k-point, with the atoms relaxed from where r²SCAN+rVV10 left them after a search in PBEsol, and corrected for its size, with r²SCAN+rVV10's changes of energy in a larger supercell of 96 atoms", "program": "Our DFT code, after the semilocal runs in VASP 6.6.1, with our own scripts for the search, the relaxations and the size correction", "known_error": "As it's run here, against 18 measured levels of s and p elements on a site (13 in Si or Ge), this method was 0.08 eV off on average, or 9% of the gap (36% at worst), and mostly too high, where guessing mid-gap is 32% off. That passed our mark. The tests of the method as it's run here weren't blind: the calculation, and our rules for which values count, were refined after results on those cases had been seen, though nothing was fitted to them."}, "values": {"host_band_gap_eV": 2.94, "stable_charges": [1, 0, -1], "further_charges_may_be_stable": true, "transition_levels": [{"charges": "+1/0", "above_valence_band_eV": 2.32, "below_conduction_band_eV": 0.62}, {"charges": "0/-1", "above_valence_band_eV": 2.83, "below_conduction_band_eV": 0.11}], "capture_of_a_carrier": {"charge_before": 0, "captures": "hole", "zero_phonon_line_eV": 2.32, "relaxation_energy_eV": 0.81, "mean_phonon_energy_meV": 15, "huang_rhys_factor": 52.7, "classical_barrier_to_nonradiative_capture_eV": 0.7, "emission_peak_if_radiative_eV": 1.51, "emission_width_at_300_K_eV": 0.49}}}, "DD-RSH-CAM": {"method": {"name": "DD-RSH-CAM supercell at one k-point, with the atoms relaxed from where r²SCAN+rVV10 left them after a search in PBEsol, and corrected for its size, with r²SCAN+rVV10's changes of energy in a larger supercell of 96 atoms", "program": "Our DFT code, after the semilocal runs in VASP 6.6.1, with our own scripts for the search, the relaxations and the size correction", "known_error": "As it's run here, against 16 measured levels of s and p elements on a site (13 in Si or Ge), this method was 0.10 eV off on average, or 10% of the gap (42% at worst), and mostly too high, where guessing mid-gap is 31% off. That passed our mark. It gave no value for 2 more. The tests of the method as it's run here weren't blind: the calculation, and our rules for which values count, were refined after results on those cases had been seen, though nothing was fitted to them."}, "values": {"host_band_gap_eV": 3.75, "stable_charges": [1, 0, -1], "further_charges_may_be_stable": true, "transition_levels": [{"charges": "+1/0", "above_valence_band_eV": 2.72, "below_conduction_band_eV": 1.03}, {"charges": "0/-1", "above_valence_band_eV": 3.27, "below_conduction_band_eV": 0.48}], "capture_of_a_carrier": {"charge_before": 0, "captures": "hole", "zero_phonon_line_eV": 2.72, "relaxation_energy_eV": 0.82, "mean_phonon_energy_meV": 16, "huang_rhys_factor": 51.1, "classical_barrier_to_nonradiative_capture_eV": 1.09, "emission_peak_if_radiative_eV": 1.9, "emission_width_at_300_K_eV": 0.49}}}}, "agreement": "The functionals r²SCAN+rVV10, HSE06 and DD-RSH-CAM agree that this defect can turn positive (a donor level), but not on whether it can also turn negative (an acceptor level): in r²SCAN+rVV10 it is stable at a charge of +1 and 0; in HSE06 and DD-RSH-CAM at +1, 0 and −1. A level counts here however deep it is, and needn't dope the crystal. Further charges may be stable in each. Of the levels that can be compared, (+1/0) differs most: r²SCAN+rVV10, HSE06 and DD-RSH-CAM put it 70%, 79% and 73% of the way up their gaps, and differ by 9% of the gap. These results aren't independent: the hybrids start from r²SCAN+rVV10's structures and spins, or from each other's, and try no other charge, and r²SCAN+rVV10 takes HSE06's band edges.", "formation_energy_from_the_elements_in_mid_gap": {"about": "The guest comes from its element at 0 K, and any atom that it replaces returns to its own, so no compound limits their chemical potentials. The Fermi level is in the middle of HSE06's gap, and each method has its own lowest charge there. The elements have r²SCAN's structures and magnetic orders in each method, but for weak moments and moves worth under 0.05 eV, and any change that r²SCAN found in a larger supercell is added in each. Unless it's noted otherwise, the r²SCAN and rev-vdW-DF2 values are VASP's, shifted by our DFT code's difference from it on single points in r²SCAN. The HSE06 value comes from the same code and supercells as its levels, with no dispersion forces. The rev-vdW-DF2 value comes from single points in VASP on r²SCAN's structures and spins, at each charge within 0.5 eV of the lowest in r²SCAN. HSE06's and rev-vdW-DF2's formation energies haven't been checked against measurements.", "r²SCAN+rVV10": {"program": "VASP, shifted towards our DFT code", "charge": 1, "energy_eV": 3.22}, "HSE06": {"program": "our DFT code", "charge": 1, "energy_eV": 3.29, "by_charge_with_fermi_level_at_valence_band_top_eV": {"+1": 1.81, "0": 4.13, "−1": 6.97}}, "rev-vdW-DF2": {"program": "VASP, shifted towards our DFT code", "charge": 1, "energy_eV": 2.98}, "agreement": {"on_the_sign": "they agree", "spread_eV": 0.31, "spread_as_percent_of_the_mean_size": 10}}, "explaining_quantities": {"about": "These are for the first supercell, and the charges that came out stable, except those whose energy is only an estimate. Each functional relaxes from the last one's structure, and stops once it's predicted to gain under 8 meV more (16 in r²SCAN, after its first step), so distances may be a few hundredths of an Å off its own minimum, or still the last one's. One k-point can split bonds that should be equal, by as much as 6% for a soft centre in a narrow gap, and so a splitting of that size doesn't show a real distortion. A guest's move off its site may be false too. Orbitals are Kohn–Sham ones at the supercell's one k-point, which misses the band edges, and count from that functional's own valence-band top with no correction for the cell's charge, so they aren't transition levels. The nearest atoms needn't all be bonded.", "host_band_edges_on_r²SCAN+rVV10's_structure_with_the_mean_potentials_aligned": {"r²SCAN+rVV10": {"valence_band_top_eV": 0.0, "conduction_band_bottom_eV": 2.42}, "HSE06": {"valence_band_top_eV": -0.35, "conduction_band_bottom_eV": 2.6}}, "host_static_permittivity_in_r²SCAN_principal_values": [7.8, 8.1, 8.1], "r²SCAN+rVV10": {"moments_and_shares": "within VASP's atomic spheres", "nearest_atoms_of_the_replaced_atom_Å": {"Se": [2.55, 2.55, 2.55, 2.55]}, "by_charge": {"+2": {"is_settled": false, "no_atom_moved_in_this_functional": true, "nearest_atoms_Å": {"Se": [2.73, 2.73, 2.73, 2.74]}, "guest_off_its_site_Å": 0.02, "largest_move_of_a_host_atom_Å": 0.2, "the_cell's_moment_μB": 1, "moment_on_the_guest_μB": 0.0, "highest_filled_orbital": {"eV": -0.07, "percent_on_the_guest": 13}, "lowest_empty_orbital": {"eV": 0.35, "percent_on_the_guest": 14}}, "+1": {"no_atom_moved_in_this_functional": true, "nearest_atoms_Å": {"Se": [2.78, 2.78, 2.78, 2.79]}, "guest_off_its_site_Å": 0.03, "largest_move_of_a_host_atom_Å": 0.26, "the_cell's_moment_μB": 0, "highest_filled_orbital": {"eV": 0.32, "percent_on_the_guest": 13}, "lowest_empty_orbital": {"eV": 2.79, "percent_on_the_guest": 50}}, "0": {"nearest_atoms_Å": {"Se": [2.78, 2.78, 2.83, 3.18]}, "guest_off_its_site_Å": 0.67, "largest_move_of_a_host_atom_Å": 0.42, "percent_of_the_trapped_carrier_on_the_guest": 58}}}, "HSE06": {"moments_and_shares": "Hirshfeld's and Voronoi's, in our DFT code", "nearest_atoms_of_the_replaced_atom_Å": {"Se": [2.54, 2.54, 2.54, 2.54]}, "by_charge": {"+2": {"is_settled": false, "nearest_atoms_Å": {"Se": [2.7, 2.7, 2.7, 2.7]}, "guest_off_its_site_Å": 0.01, "largest_move_of_a_host_atom_Å": 0.17, "the_cell's_moment_μB": 1, "moment_on_the_guest_μB": 0.05, "highest_filled_orbital": {"eV": 0.14, "percent_on_the_guest": 11}, "lowest_empty_orbital": {"eV": 0.97, "percent_on_the_guest": 12}}, "+1": {"no_atom_moved_in_this_functional": true, "nearest_atoms_Å": {"Se": [2.78, 2.78, 2.78, 2.78]}, "guest_off_its_site_Å": 0.03, "largest_move_of_a_host_atom_Å": 0.26, "the_cell's_moment_μB": 0, "highest_filled_orbital": {"eV": 0.46, "percent_on_the_guest": 10}, "lowest_empty_orbital": {"eV": 3.35, "percent_on_the_guest": 39}}, "0": {"no_atom_moved_in_this_functional": true, "nearest_atoms_Å": {"Se": [2.78, 2.78, 2.82, 3.18]}, "guest_off_its_site_Å": 0.67, "largest_move_of_a_host_atom_Å": 0.42, "the_cell's_moment_μB": 1, "moment_on_the_guest_μB": 0.54, "highest_filled_orbital": {"eV": 1.76, "percent_on_the_guest": 45}, "lowest_empty_orbital": {"eV": 3.09, "percent_on_the_guest": 46}}, "-1": {"nearest_atoms_Å": {"Se": [2.79, 2.81, 2.85, 3.44], "Mg": [3.08]}, "guest_off_its_site_Å": 0.86, "largest_move_of_a_host_atom_Å": 0.49, "the_cell's_moment_μB": 0, "highest_filled_orbital": {"eV": 2.22, "percent_on_the_guest": 45}, "lowest_empty_orbital": {"eV": 4.01, "percent_on_the_guest": 7}}}}, "DD-RSH-CAM": {"moments_and_shares": "Hirshfeld's and Voronoi's, in our DFT code", "nearest_atoms_of_the_replaced_atom_Å": {"Se": [2.54, 2.54, 2.54, 2.54]}, "by_charge": {"+2": {"is_settled": false, "nearest_atoms_Å": {"Se": [2.71, 2.71, 2.71, 2.71]}, "guest_off_its_site_Å": 0.01, "largest_move_of_a_host_atom_Å": 0.18, "the_cell's_moment_μB": 1, "moment_on_the_guest_μB": 0.03, "highest_filled_orbital": {"eV": 0.22, "percent_on_the_guest": 12}, "lowest_empty_orbital": {"eV": 1.65, "percent_on_the_guest": 12}}, "+1": {"no_atom_moved_in_this_functional": true, "nearest_atoms_Å": {"Se": [2.77, 2.77, 2.77, 2.78]}, "guest_off_its_site_Å": 0.03, "largest_move_of_a_host_atom_Å": 0.26, "the_cell's_moment_μB": 0, "highest_filled_orbital": {"eV": 0.6, "percent_on_the_guest": 11}, "lowest_empty_orbital": {"eV": 4.04, "percent_on_the_guest": 40}}, "0": {"nearest_atoms_Å": {"Se": [2.77, 2.77, 2.82, 3.16]}, "guest_off_its_site_Å": 0.69, "largest_move_of_a_host_atom_Å": 0.42, "the_cell's_moment_μB": 1, "moment_on_the_guest_μB": 0.55, "highest_filled_orbital": {"eV": 1.9, "percent_on_the_guest": 45}, "lowest_empty_orbital": {"eV": 3.77, "percent_on_the_guest": 46}}, "-1": {"nearest_atoms_Å": {"Se": [2.76, 2.79, 2.83, 3.41], "Mg": [3.11]}, "guest_off_its_site_Å": 0.84, "largest_move_of_a_host_atom_Å": 0.47, "the_cell's_moment_μB": 0, "highest_filled_orbital": {"eV": 2.42, "percent_on_the_guest": 46}, "lowest_empty_orbital": {"eV": 4.81, "percent_on_the_guest": 12}}}}}, "structure": {"host": {"relaxed_in": "r²SCAN+rVV10", "relaxed_by": "our DFT code", "cell": {"a": 4.081, "c": 5.816}, "sites": [["Mg", "1a", 0, 0, 0], ["Zn", "1c", 0.5, 0.5, 0.5], ["Se", "2g", 0, 0.5, 0.2628]], "starting_structure": "an ordered model of a disordered alloy, made by putting other elements into a structure from the Materials Project or the Crystallography Open Database and relaxing it with the learned potential PET-OMat"}, "defect_in_r²SCAN+rVV10": {"supercell_vectors_Å": [[-4.081, -8.161, -5.816], [4.081, -8.161, 5.816], [-8.161, 4.081, 5.816]], "the_16_nearest_atoms_from_the_guest_by_charge_Å": {"+2, not settled": [["Se", 0.0, -2.17, 1.65], ["Se", 0.0, 2.17, 1.65], ["Se", 2.2, 0.0, -1.62], ["Se", -2.2, 0.0, -1.63], ["Mg", 0.0, 4.16, -0.03], ["Mg", 0.01, -4.16, -0.04], ["Mg", 4.17, 0.0, 0.08], ["Zn", 2.03, -2.14, -2.94], ["Mg", -4.17, 0.0, 0.07], ["Zn", -2.04, 2.14, -2.97], ["Zn", -2.04, -2.13, -2.97], ["Zn", 2.04, 2.16, -2.96], ["Zn", 2.15, -2.02, 2.98], ["Zn", 2.15, 2.02, 2.98], ["Zn", -2.14, 2.03, 2.99], ["Zn", -2.15, -2.04, 2.98]], "+1": [["Se", -0.01, -2.23, 1.66], ["Se", -2.22, -0.02, -1.68], ["Se", 0.0, 2.23, 1.67], ["Se", 2.22, -0.02, -1.68], ["Mg", 4.13, -0.01, 0.04], ["Mg", 0.0, 4.13, -0.04], ["Mg", 0.02, -4.15, -0.04], ["Mg", -4.16, -0.04, 0.0], ["Zn", 2.11, 2.05, 2.97], ["Zn", -2.12, 2.04, 2.97], ["Zn", 2.11, -2.07, 2.96], ["Zn", -2.05, 2.08, -2.99], ["Zn", 2.06, 2.08, -3.0], ["Zn", -2.12, -2.08, 2.96], ["Zn", -2.05, -2.12, -2.99], ["Zn", 2.05, -2.14, -2.98]], "0": [["Se", -0.6, -2.33, 1.39], ["Se", -0.59, 2.33, 1.4], ["Se", 1.73, -0.04, -2.23], ["Se", -2.53, -0.04, -1.93], ["Mg", 3.47, -0.01, -0.36], ["Zn", 1.52, -2.11, 2.62], ["Zn", 1.53, 2.11, 2.62], ["Mg", -0.53, 4.12, -0.39], ["Se", 1.5, 0.0, 3.89], ["Mg", -0.53, -4.15, -0.37], ["Se", 3.5, 2.04, 1.16], ["Se", 3.5, -2.06, 1.15], ["Zn", 1.51, 2.08, -3.43], ["Zn", -2.71, 2.08, 2.62], ["Zn", 1.48, -2.15, -3.43], ["Zn", -2.71, -2.1, 2.63]]}}}, "notes": {"on all the methods": ["Charges from +3 to −1 were calculated, in a supercell of 48 atoms whose images lie 10.8 Å apart. There, at one mean-value k-point, away from Γ, VASP relaxed 36 defect structures with PBEsol, and then, with r²SCAN+rVV10, the best at each charge that the defect held. A relaxation stops, often at its first step in the second functional, once it is predicted to gain under 4 meV more in the first or 8 meV in the second (16 after its first step), and that gain is counted. One that runs out of steps may have up to 50 meV left. The size correction (after Kumagai and Oba) uses a static permittivity of 7.8 to 8.1 by axis. Of the structures in PBEsol, 16 began from random distortions, at charges of +2, +1, 0 and −1. Where PBEsol left other forms near the best there, the lowest few were relaxed in r²SCAN+rVV10 too. Last, seven in PBEsol began from the best structure of a nearby charge. That stage found no clearly lower state that is counted.", "Only the nearest neighbours are listed, so longer bonds may be left out.", "Every value leaves out spin–orbit coupling, which in r²SCAN+rVV10 narrows the host's gap by 0.12 eV (5%).", "The host was relaxed with its symmetry kept. On a coarser k-mesh that both codes took, VASP's gap with the supercell's PAW files differs from our DFT code's in HSE06 by −0.015 eV (−0.5%), and in DD-RSH-CAM by −0.023 eV (−0.6%).", "DD-RSH-CAM's share of exact exchange comes from the electronic permittivity in r²SCAN, and wasn't made self-consistent. Fitted to the screening in the random-phase approximation on r²SCAN's bands, its inverse range is 1.19 Å⁻¹.", "The search can still miss a lower structure. In 91 settled defects of a random sample, twelve further random starting structures at each charge that they held lowered the least energy at some Fermi level by over 0.1 eV in 11, in r²SCAN's first supercell. The median of those falls was 0.4 eV (17% of the gap), and the largest 1.9 eV. Counting unstable charges too, 27 of 424 states fell by over 0.1 eV. This record's values include no such further random structures.", "To scale any error here, 0.1 eV is 3.4% of this crystal's gap in HSE06. The tests and other runs of ours that the methods' notes cite mostly used earlier builds of the programs."], "on r²SCAN+rVV10": ["Aligned by the mean electrostatic potential, HSE06's valence-band top lies 0.35 eV below r²SCAN+rVV10's, and its conduction-band bottom 0.18 eV above r²SCAN+rVV10's, whose gap is 2.42 eV with the supercell's settings. Unless it is said below, a deep level stays put while those edges move, so its depth changes by that edge's shift.", "With r²SCAN+rVV10, VASP also relaxed the states that are stable or nearly so in a larger supercell, of 96 atoms whose images lie 14.2 Å apart, and corrected them likewise. That changed their energies by −0.08 eV at +2, −0.02 eV at +1, 0.00 eV at 0, 0.00 eV at 0 with the electron trapped and +0.03 eV at −1. The results include those changes, while the structures and the relaxation that follows a capture are the first cell's. Any other charge takes the change of the nearest one that was repeated without a trapped carrier. Counting from the valence-band top, the first cell alone gave (+2/+1) at 0.10 eV; (+1/0) at 2.05 eV. Not all of that is settled.", "At the level (+1/0) the electron is localised on a single Bi (one with 4 Se neighbours). Its energy is taken from the orbital that it fills, in the distorted cell with that orbital empty, since r²SCAN would spread it out, and moves with the conduction-band bottom from r²SCAN to HSE06. It isn't known whether the defect can turn negative, since no starting structure put a second electron into the first one's distortion.", "At a charge of +2, with one unpaired electron and 83% of the atoms' spin on four Se, it has 4 Se at 2.73 Å, where Mg had 4 Se at 2.55 Å. At a charge of +1, it has 4 Se at 2.78 Å, where Mg had 4 Se at 2.55 Å. At a charge of 0 the defect has the localised electron. 58% of its orbital is on one Bi, with 18% on one Se nearby. The Bi's 4 bonds to Se, of 2.78 Å, lengthen by between 0.00 and 0.40 Å. The Bi moves 0.60 Å relative to those neighbours.", "At a charge of −1 it or the atoms near it can rearrange, but the best such structure that was found misses being stable by 0.17 eV where it comes nearest: it has 3 Se at 2.81 to 2.86 Å and 1 Mg at 3.10 Å, where Mg had 4 Se at 2.55 Å (of which 1 Se is now 3.47 Å away), and lies 0.9 Å off the site.", "These energies put the crystal 29 meV per atom above its competing phases of other formulas, which is within the functional's error, so it is taken as level with them, which narrows the chemical potentials' range or fixes them.", "At a charge of 0 the defect can capture a hole from the valence-band top, which frees 2.07 eV. The atoms then move, by 10.2 amu^½ Å in mass-weighted distance, and give 0.76 eV to phonons, so the emission peaks at 1.31 eV. Of that relaxation, 0.10 eV is the correction for the cell's size, mostly for the ions' polarisation beyond it. The motion and its forces are only those within the cell. By the forces that set off that motion, the phonons' mean energy is 15 meV, and so the Huang–Rhys factor is 51. That makes the band 0.25 eV wide at half its height in the cold, and 0.47 eV at 300 K. The two states' parabolas cross 0.56 eV up, which is the classical barrier to capture without light. Any error in HSE06's gap passes into these energies. Stiff modes rule the phonons' mean energy, so the Huang–Rhys factor is a lower bound. In our tests of an earlier version of this method in GaN, emission peaks were 0.15 to 0.9 eV too low, or 4 to 26% of its gap.", "Spin–orbit coupling is left out, and could move a level in the 6p shell of Bi by half an eV or more, though hardly one in its 6s shell.", "At a charge of +2 the last hole lies on the host, is repelled by the defect, and is bound by less than the valence-band top moves from r²SCAN to HSE06, so that charge isn't counted. Whether a charge more positive than +1 is stable isn't known, since that turns on an energy that this method can't give.", "These numbers aren't settled, and are only for information. With the Fermi level at the valence-band top, the formation energy came out at −0.06 eV at a charge of +3 and −0.64 eV at +2. Counted from the valence-band top, the runs put the level (+2/+1) at 0.17 eV.", "With the Fermi level less than 0.47 eV above the valence-band top its energy is below zero, so it would form until it had pushed the Fermi level back.", "HSE06 often makes so wide a gap too narrow, by a few tenths of an eV or, in the widest, by over 2 eV, so levels may lie further from one edge or both than is given, and one just inside the true gap may be missed. The edges' error also passes into the formation energies of charged states, and of those with a shallow or localised carrier.", "The chemical potentials rest on energies at 0 K in r²SCAN+rVV10, by our DFT code, of the elements, the host and any competing phases, each relaxed within its symmetry and searched for lower magnetic states in small cells. Those phases were picked from lists of known and predicted crystals by earlier calculations and learned potentials' estimates, so one may have been missed. Unmeasured cells that seem to be only the host with a little of the guest weren't counted."], "on HSE06": ["Our DFT code then relaxed the perfect cell and six of the defect's structures in HSE06, on the same lattice but without dispersion forces. The perfect cell's atoms moved by up to 0.01 Å, which gained 0.00 eV, and the defect's structures were given the same moves beforehand. The valence-band top and the gap of 2.94 eV are HSE06's by our DFT code for the crystal's own cell, whose atoms were relaxed likewise, but on a k-mesh and with its symmetry kept. That hardly changed the gap.", "A charge of +2 isn't counted, since in r²SCAN the last carrier at +2 lies on the host, and is repelled by the defect.", "At each structure's end our DFT code searched for a lower electronic state, with the net spin free. The atoms were held in that search, so it can miss a state that is lower only once they have moved. For the states that count it found none more than 0.03 eV lower.", "With r²SCAN+rVV10, VASP also relaxed the states that are stable or nearly so in a larger supercell, of 96 atoms whose images lie 14.2 Å apart, and corrected them likewise. That changed their energies by −0.08 eV at +2, −0.02 eV at +1, 0.00 eV at 0 and +0.03 eV at −1. HSE06 wasn't run in that cell, and its energies at those charges are given the same changes. Any other charge takes the change of the nearest one that was repeated without a trapped carrier. Where its own electron is spread and not trapped, that state takes the change of the one without it.", "As the Fermi level rises through the gap, the defect's charge seems to go from +2 to +1, then 0, then −1. (+2/+1) isn't settled, and came out 0.21 eV above the valence-band top and 2.73 eV below the conduction-band bottom. (+1/0) lies 2.32 eV above the valence-band top and 0.62 eV below the conduction-band bottom. (0/−1) lies 2.83 eV above the valence-band top and 0.11 eV below the conduction-band bottom.", "Counting from the valence-band top, the study from r²SCAN+rVV10's energies, in the same gap, has (+2/+1) at 0.17 eV; (+1/0) at 2.07 eV. That study's energy at a charge of 0 isn't plain r²SCAN's, whose self-interaction tends to spread a carrier. The trapped electron's energy is taken from its orbital, as calculated in the same structure without that carrier. Not all of that study's levels are settled.", "At a charge of +2, with one unpaired electron and 75% of the atoms' spin on four Se, it has 4 Se at 2.70 Å, where Mg had 4 Se at 2.55 Å. At a charge of +1, it has 4 Se at 2.78 Å, where Mg had 4 Se at 2.55 Å. At a charge of 0, with one unpaired electron and 55% of the atoms' spin on one Bi, it has 4 Se at 2.78 to 3.18 Å, where Mg had 4 Se at 2.55 Å, and lies 0.7 Å off the site. At a charge of −1, it has 3 Se at 2.79 to 2.85 Å and 1 Mg at 3.08 Å, where Mg had 4 Se at 2.55 Å (of which 1 Se is now 3.44 Å away), and lies 0.9 Å off the site.", "The defect's own relaxation in HSE06 gained 0.05 eV at +3, 0.01 eV at +2, 0.00 eV at +1, 0.00 eV at 0 and 0.01 eV at −1. With self-interaction taken out, the study in r²SCAN traps an electron 0.88 eV from the conduction-band bottom, at a charge of 0. Methods can differ by half an eV or more on such a carrier, even on one structure.", "At a charge of 0 the defect can capture a hole from the valence-band top, which frees 2.32 eV. The atoms then move, by 10.2 amu^½ Å in mass-weighted distance, and give 0.81 eV to phonons, so the emission peaks at 1.51 eV. Of that relaxation, 0.11 eV is the correction for the cell's size, mostly for the ions' polarisation beyond it. The motion and its forces are only those within the cell. By the forces that set off that motion, the phonons' mean energy is 15 meV, and so the Huang–Rhys factor is 53. That makes the band 0.26 eV wide at half its height in the cold, and 0.49 eV at 300 K. The two states' parabolas cross 0.70 eV up, which is the classical barrier to capture without light. Any error in HSE06's gap passes into these energies. Stiff modes rule the phonons' mean energy, so the Huang–Rhys factor is a lower bound. This hybrid's light, as it's calculated here, wasn't checked against measurement.", "Spin–orbit coupling is left out, and could move a level in the 6p shell of Bi by half an eV or more, though hardly one in its 6s shell. That near the valence-band top, and at so high a charge, (+2/+1) may not lie in the gap at all, given the error of the correction for the cell's size.", "No starting structure put a second electron into the first one's distortion, so a state with two may lie lower than any here, which would deepen its level or add one.", "The level (0/−1) lies so near the conduction-band bottom that the charge −1 may not be stable. HSE06 often makes so wide a gap too narrow, by a few tenths of an eV or, in the widest, by over 2 eV, so levels may lie further from one edge or both than is given, and one just inside the true gap may be missed."], "on DD-RSH-CAM": ["Our DFT code then relaxed the perfect cell and six of the defect's structures in DD-RSH-CAM, on the same lattice but without dispersion forces. The perfect cell's atoms moved by up to 0.02 Å, which gained 0.04 eV, and the defect's structures were given the same moves beforehand. The valence-band top and the gap of 3.75 eV are DD-RSH-CAM's by our DFT code for the crystal's own cell, whose atoms were relaxed likewise, but on a k-mesh and with its symmetry kept. That widened the gap by 0.01 eV. DD-RSH-CAM's share of exact exchange falls from 100% at short range to 19% at long range, which is the inverse of the crystal's electronic permittivity, and is half way between at 0.4 Å.", "A charge of +2 isn't counted, since in r²SCAN the last carrier at +2 lies on the host, and is repelled by the defect.", "At each structure's end our DFT code searched for a lower electronic state, with the net spin free. The atoms were held in that search, so it can miss a state that is lower only once they have moved. For the states that count it found none more than 0.03 eV lower.", "With r²SCAN+rVV10, VASP also relaxed the states that are stable or nearly so in a larger supercell, of 96 atoms whose images lie 14.2 Å apart, and corrected them likewise. That changed their energies by −0.08 eV at +2, −0.02 eV at +1, 0.00 eV at 0 and +0.03 eV at −1. DD-RSH-CAM wasn't run in that cell, and its energies at those charges are given the same changes. Any other charge takes the change of the nearest one that was repeated without a trapped carrier. Where its own electron is spread and not trapped, that state takes the change of the one without it.", "As the Fermi level rises through the gap, the defect's charge seems to go from +2 to +1, then 0, then −1. (+2/+1) isn't settled, and came out 0.62 eV above the valence-band top and 3.13 eV below the conduction-band bottom. (+1/0) lies 2.72 eV above the valence-band top and 1.03 eV below the conduction-band bottom. (0/−1) lies 3.27 eV above the valence-band top and 0.48 eV below the conduction-band bottom.", "Counting from the valence-band top, the study from r²SCAN+rVV10's energies, in HSE06's gap of 2.9 eV, has (+2/+1) at 0.17 eV; (+1/0) at 2.07 eV. That puts (+2/+1) 2.77 eV and (+1/0) 0.88 eV below HSE06's conduction-band bottom. That study's energy at a charge of 0 isn't plain r²SCAN's, whose self-interaction tends to spread a carrier. The trapped electron's energy is taken from its orbital, as calculated in the same structure without that carrier. Not all of that study's levels are settled.", "At a charge of +2, with one unpaired electron and 78% of the atoms' spin on four Se, it has 4 Se at 2.71 Å, where Mg had 4 Se at 2.54 Å. At a charge of +1, it has 4 Se at 2.77 Å, where Mg had 4 Se at 2.54 Å. At a charge of 0, with one unpaired electron and 55% of the atoms' spin on one Bi, it has 4 Se at 2.77 to 3.16 Å, where Mg had 4 Se at 2.54 Å, and lies 0.7 Å off the site. At a charge of −1, it has 3 Se at 2.76 to 2.83 Å and 1 Mg at 3.11 Å, where Mg had 4 Se at 2.54 Å (of which 1 Se is now 3.41 Å away), and lies 0.8 Å off the site.", "The defect's own relaxation in DD-RSH-CAM gained 0.07 eV at +3, 0.01 eV at +2, 0.00 eV at +1, 0.02 eV at 0 and 0.01 eV at −1. With self-interaction taken out, the study in r²SCAN traps an electron 0.88 eV from the conduction-band bottom, at a charge of 0. Methods can differ by half an eV or more on such a carrier, even on one structure.", "At a charge of 0 the defect can capture a hole from the valence-band top, which frees 2.72 eV. The atoms then move, by 10.6 amu^½ Å in mass-weighted distance, and give 0.82 eV to phonons, so the emission peaks at 1.90 eV. Of that relaxation, 0.11 eV is the correction for the cell's size, mostly for the ions' polarisation beyond it. The motion and its forces are only those within the cell. By the forces that set off that motion, the phonons' mean energy is 16 meV, and so the Huang–Rhys factor is 51. That makes the band 0.27 eV wide at half its height in the cold, and 0.49 eV at 300 K. The two states' parabolas cross 1.1 eV up, which is the classical barrier to capture without light. Any error in DD-RSH-CAM's gap passes into these energies. Stiff modes rule the phonons' mean energy, so the Huang–Rhys factor is a lower bound. This hybrid's light, as it's calculated here, wasn't checked against measurement.", "Spin–orbit coupling is left out, and could move a level in the 6p shell of Bi by half an eV or more, though hardly one in its 6s shell.", "No starting structure put a second electron into the first one's distortion, so a state with two may lie lower than any here, which would deepen its level or add one."]}, "run_times": ["HSE06 single point, with a search for lower states, in our DFT code, 2 runs (48 atoms): 56 to 129 s each on 8 vCPUs (AMD EPYC).", "HSE06 relaxation, with a search for lower states, in our DFT code, 7 runs (48 atoms): 86 to 2,040 s each on 8 vCPUs (AMD EPYC, Intel Xeon).", "HSE06 band edges of the host in our DFT code (4 atoms): 5 s on 16 vCPUs (AMD EPYC).", "HSE06 relaxation of the host's own cell in our DFT code (4 atoms): 27 s on 8 vCPUs (Intel Xeon).", "HSE06 band edges of the host in our DFT code (4 atoms): 19 s on 8 vCPUs (Intel Xeon).", "DD-RSH-CAM single point, with a search for lower states, in our DFT code, 2 runs (48 atoms): 86 to 221 s each on 8 vCPUs (AMD EPYC).", "DD-RSH-CAM relaxation, with a search for lower states, in our DFT code, 7 runs (48 atoms): 173 to 760 s each on 8 vCPUs (AMD EPYC, Intel Xeon).", "DD-RSH-CAM band edges of the host in our DFT code (4 atoms): 6 s on 16 vCPUs (AMD EPYC).", "DD-RSH-CAM relaxation of the host's own cell in our DFT code (4 atoms): 16 s on 8 vCPUs (Intel Xeon).", "DD-RSH-CAM band edges of the host in our DFT code (4 atoms): 14 s on 8 vCPUs (Intel Xeon).", "HSE06 single point of a reference in our DFT code, 2 runs (2 atoms): 16 to 17 s each on 8 vCPUs (AMD EPYC).", "r²SCAN+rVV10 single point, with a search for lower states, in our DFT code, 4 runs (48 atoms): 33 to 151 s each on 8 vCPUs (AMD EPYC, Intel Xeon).", "r²SCAN+rVV10 single point of a reference in our DFT code, 2 runs (2 atoms): 5 to 14 s each on 8 vCPUs (Intel Xeon).", "G₀W₀ of the host in our DFT code (4 atoms): 22 s on 16 vCPUs (Intel Xeon).", "G₀W₀ of a doped supercell in our DFT code (48 atoms): 245 s on 16 vCPUs (Intel Xeon)."]}